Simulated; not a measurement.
{"formula": "YAg6F12", "space_group": "R-3", "property": "magnetic ground state among collinear orders", "method": {"name": "r²SCAN", "program": "dft", "known_error": "On oxides and halides that come out as metals without a U in our tests, it told rightly whether a magnet has a net moment or is an antiferromagnet in 25 of 44, and gave moments to 32 of 38 that have no magnetic order. Its competing phases and elements may have used one too. Put on one zero, their energies agreed within 0.13 meV per atom in nine of ten, but about one magnetic run in fifty ended in another state."}, "notes": ["The moments are spins alone, and a site's is that within a sphere whose radius is about 0.4 of its atom's shortest bond.", "A label such as F1 counts that element's sites, in the structure's order.", "Without a U, r²SCAN can turn an insulating oxide or halide with moments into a metal.", "r²SCAN can give a metal moments that are too large, or that the real one lacks, and can choose the wrong order."], "caution": "Some of these results are doubtful; see the notes after them.", "structure": {"cell": {"a": 10.34, "c": 9.4}, "sites": [["Ag", "18f", 0.0383, 0.2513, 0.6462], ["Y", "3a", 0, 0, 0], ["F", "18f", 0.0103, 0.227, 0.3976], ["F", "18f", 0.0333, 0.1906, 0.8755]], "relaxed_in": "r²SCAN", "starting_structure": "a calculated one from the Alexandria database"}, "values": {"magnetic_order": "ferromagnetic", "kind_of_order_is_decided_in_this_method": true, "net_moment_μB_per_formula_unit": 3.0, "magnetisation_T": 0.12, "site_moments_μB": {"Ag": 0.32, "F1": 0.13, "F2": 0.04}, "spin_polarisation_at_fermi_level_percent": -100, "whole_band_gap_of_the_insulating_spin_eV": 2.74, "list_of_orders": [{"order": "parallel spins", "energy_meV_per_magnetic_atom": 0}, {"order": "spins opposed in all of the Ag–Ag pairs at 3.67 Å and all at 4.22 Å", "energy_meV_per_magnetic_atom": 6.6}, {"order": "spins opposed in 1/6 of the Ag–Ag pairs at 3.67 Å and 1/6 at 4.22 Å", "energy_meV_per_magnetic_atom": 12.0}, {"order": "spins opposed in 1/3 of the Ag–Ag pairs at 3.67 Å and all at 4.22 Å", "energy_meV_per_magnetic_atom": 25}]}, "ground_state": {"method": "r²SCAN", "program": "dft", "energy_above_hull_meV_per_atom": 48}, "notes_on_the_results": {"notes": ["By their coarse meshes of k-points, the list's energies can be several meV off.", "The polarisation is averaged over about 0.1 eV, and is negative since it favours the minority spin.", "This is the lowest state found from eight collinear starts. The list's distances and energies, per Ag, are from rougher runs with fewer k-points, on the structure relaxed from parallel spins. With the two compared states relaxed and with the full k-points, the best other state lies 5.4 meV per Ag higher. The list leaves out further states, from +32 up.", "It is a half-metal, with its gap in the majority spin."]}}